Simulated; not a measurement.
{"formula": "BaLaInS4", "space_group": "P2_1/m", "property": "large polarons", "method": {"name": "r²SCAN+rVV10, by Fröhlich's model and Feynman's solution of it, from the band masses, the Born charges and the vibrations at Γ, with the response to a field in r²SCAN", "program": "dft", "known_error": "In our tests on six simple semiconductors and halides, the electrons' coupling lay within 20% of the value that follows from measurements in five (listed by Devreese, arXiv:cond-mat/0004497) and was half of it in CuCl (whose measured phonon we took from memory), and holes, edges of d or f bands and compounds of Pb, Bi or Po weren't tested."}, "notes": ["Spin–orbit coupling is left out. Where an edge is made of the levels of In, other than s levels, it can change that carrier's mass severalfold, and the other values change with the mass.", "Masses are in electron masses, at the polar phonons' energy from each band edge, and α is the Fröhlich coupling. The model leaves out short-range forces, which can trap a carrier whatever its α.", "Here k is in the reciprocal vectors of the cell that is given.", "The remaining notes are on the crystal's structure and ground state.", "The gap in r²SCAN+rVV10 is typically 20 to 30% too narrow, by our tests."], "caution": "Some of these results are doubtful; see the notes after them.", "values": {"electron_frohlich_coupling": null, "electron_polaron_binding_meV": null, "electron_polaron_mass_m_e": null, "hole_frohlich_coupling": null, "hole_polaron_binding_meV": null, "hole_polaron_mass_m_e": null, "mean_longitudinal_polar_phonon_meV": null}, "structure": {"cell": {"a": 6.905, "b": 6.819, "c": 8.552, "beta": 107.59}, "sites": [["Ba", "2e", 0.2498, 0.25, 0.0586], ["La", "2e", 0.2235, 0.25, 0.5563], ["In", "2e", 0.7625, 0.25, 0.6813], ["S", "2e", 0.5434, 0.25, 0.401], ["S", "2e", 0.5623, 0.25, 0.8685], ["S", "4f", 0.0138, 0.514, 0.7297]], "relaxed_in": "r²SCAN+rVV10", "starting_structure": "a calculated one from the Alexandria database"}, "ground_state": {"method": "r²SCAN+rVV10", "program": "dft", "energy_above_hull_meV_per_atom": 88, "magnetic_order": "none"}, "notes_on_the_results": {"notes": ["A vibration at Γ is imaginary, at 75i cm⁻¹, so the crystal would distort. That vibration's kinetic energy is 88% S and 10% La.", "ε∞ is 5.31. What follows is for the undistorted crystal, and leaves out any vibration that stays imaginary with the long wave's own field. By the others, 1/ε∞ − 1/ε₀, as a mean over directions, is 0.123. The longitudinal polar modes that screen most lie between 7 and 46 meV. One mean stands for them only roughly. Of all this, only ε∞ counts as a value.", "Electrons, at the zone-boundary point k = (0.5, 0, 0): the conductivity mass is 0.58, and α uses ⟨√m⟩² = 0.58. Summed over the polar modes, α is 2.31, and with a mean phonon of 25 meV the length √(ħ/2mω) is 16.3 Å. The polaron is bound by 58.9 meV, and its mass is 0.91. None of these numbers for the electrons counts as a value, since the crystal would distort.", "Holes, at Γ: the conductivity mass is 0.68, and α uses ⟨√m⟩² = 1.1. Summed over the polar modes, α is 2.88, and with a mean phonon of 27 meV the length √(ħ/2mω) is 11.3 Å. The polaron is bound by 81.1 meV, and its mass is 2.7. With the band's anisotropy, the coupling is taken to add to the polaron's mass as α = 5.01 would in a round band. By direction and band, the masses run from about 0.25 to 3.8 or more, so one mass stands for them only roughly. None of these numbers for the holes counts as a value, since the crystal would distort."]}, "run_times": {"this_property": ["r²SCAN+rVV10 finite-difference Γ-point phonons with their ground state (14 atoms, 40 k-points): 3.1 min on 16 vCPUs (Intel Xeon).", "r²SCAN DFPT permittivity and Born charges with their ground state (14 atoms, 40 k-points, further k-points of its own for the field's response): 2.6 min on 16 vCPUs (Intel Xeon).", "r²SCAN+rVV10 single point with band energies, 2 runs (14 atoms, 24 k-points, bands at 105 k-points): 17 to 42 s each on 16 vCPUs (Intel Xeon).", "r²SCAN+rVV10 single point with band energies (14 atoms, 24 k-points, bands at 10 k-points): 24 s on 4 vCPUs (Intel Xeon).", "Together these used 1.8 vCPU-hours."]}}